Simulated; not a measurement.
{"material": "amorphous Si₆₃Sr₃₇ oxide", "family": "silicate glasses and oxynitrides", "design": {"base": "Si", "second": "Sr", "second_percent": 37, "third": null, "third_percent": 0, "fourth": null, "fourth_percent": 0, "nitrogen": 0}, "nominal_atomic_percent": {"O": 61.98, "Si": 23.95, "Sr": 14.07}, "method": "The learned potential PET-MAD-S 1.6 cooled 6 melts of about 100 atoms (starting temperature 3700 to 4200 K) at 82 to 92 K/ps, with its pressure corrected to DFT's, to 45% of their starting temperature, and then to 300 K in a few ps. r²SCAN+rVV10 then relaxed each glass's atoms and volume at 0 K. Springs kept the hot anions from pairing. So fast a quench leaves more disorder than a real glass has, and the composition may really crystallise or unmix. VASP then calculated the cells in r²SCAN+rVV10 at one k-point, without spin. A cell counts as relaxed if no force is over 0.15 eV/Å. A learned potential proposes how the ions follow a strain or a field, and directions in which it slides are pinned. That can leave one cell's modulus a fifth too high. The moduli are Voigt's averages, an upper bound. Neighbours are counted within 1.32 times the cation's usual distance to its three nearest anions, and their means are over the cations. The mean bond length averages each kind of bond's median. The formation energy is from the elements' crystals and molecules, whose runs had their own cutoff and k-meshes, with no correction. The electrons' responses are plain r²SCAN's. The spectrum is of independent electrons on a finer mesh, with the empty bands raised by HSE06's shift. Tauc's line is fitted where α is 30,000 to 200,000 per cm, and no gap is given where it ends well below the cells' lowest transitions. The index is at 633 nm, from ε∞ in a finite field, with that spectrum's dispersion.", "check_against_measurements": {"summary": "Against measurements on dense films and bulk glasses of oxides and oxynitrides, this method's mean error, and its root-mean-square error in a change, were: density 1% low and 5% (45 cases); Young's modulus 18% low and 21% (29 cases); index 1% high and 3% (34 cases); dielectric constant κ 3% low and 37% (76 cases); Tauc gap 13% low and 23% (31 cases, and 1 with no value). Over amorphous materials of all sorts, they were 1% high and 2% for 50 bond lengths, and 1% high and 13% for 53 coordination numbers. No formation energy or thermal conductivity was compared.", "properties": {"density": {"bar": "met", "least_change_taken_as_resolved": "12%"}, "Young's modulus": {"bar": "missed, with an error in a change of 21% (23% among films), against a bar of 11% and 64% for predicting no change", "least_change_taken_as_resolved": "26%"}, "refractive index": {"bar": "missed, with an error in a change of 4.1% among films, against a bar of 3.5% and 19% for predicting no change", "least_change_taken_as_resolved": "7%"}, "dielectric constant κ": {"bar": "missed, with an error in a change of 37% (45% among films), against a bar of 15% and 90% for predicting no change", "least_change_taken_as_resolved": "57%"}, "Tauc gap": {"bar": "missed, with an error in a change of 23%, against a bar of 9% and 39% for predicting no change", "least_change_taken_as_resolved": "26%"}, "mean bond length": {"bar": "missed, with an error in a change of 2.7% among films, against a bar of 2% and 22% for predicting no change", "least_change_taken_as_resolved": "4%"}, "mean coordination number": {"bar": "missed, with an error in a change of 13% (15% among films), against a bar of 10% and 69% for predicting no change", "least_change_taken_as_resolved": "17%"}}}, "density_g_per_cm3": {"mean": 3.323, "standard_error": 0.025, "cells": 6}, "youngs_modulus_gpa": {"mean": 62.393, "standard_error": 1.934, "cells": 6}, "refractive_index": {"mean": 1.604, "standard_error": 0.006, "cells": 4}, "static_dielectric_constant": {"mean": 7.579, "standard_error": 0.238, "cells": 4}, "tauc_gap_ev": {"mean": 6.087, "standard_error": 0.092, "cells": 4}, "mean_coordination": {"mean": 5.066, "standard_error": 0.065, "cells": 6}, "mean_bond_length_angstrom": {"mean": 2.122, "standard_error": 0.011, "cells": 6}, "formation_energy_ev_per_atom": {"mean": -3.14, "standard_error": 0.004, "cells": 6}, "reuss_lower_bound_on_youngs_modulus_gpa": 49.073, "neighbours": {"O": {"Si": {"number": 1.548, "median_distance_angstrom": 1.632}, "Sr": {"number": 1.556, "median_distance_angstrom": 2.609}}, "Si": {"O": {"number": 4.0, "median_distance_angstrom": 1.632}}, "Sr": {"O": {"number": 6.893, "median_distance_angstrom": 2.609}}}, "spectrum": {"note": "Near and below the gap it includes the defect states that so fast a quench leaves.", "photon_energy_ev": [5.1, 5.6, 6.1, 6.6, 7.1, 7.6, 8.1, 8.6, 9.1], "epsilon_2": [0.0, 0.005, 0.034, 0.092, 0.202, 0.355, 0.588, 0.965, 1.428]}, "notes_on_the_results": {"remarks": ["HSE06's highest filled and lowest empty levels at Γ, which may be a defect's, lie 5.66, 5.50, 5.49, 4.73 eV apart in the cells. It puts the six levels on each side of the gap 1.12 eV further apart, on average, than r²SCAN does.", "Tauc's line is fitted to the cells' mean r²SCAN spectrum of independent electrons, raised by that much, where α is 30,000 to 200,000 cm⁻¹. α first reaches 10,000 cm⁻¹ at 6.35 eV and 100,000 cm⁻¹ at 7.95 eV.", "The cells' own indices are 1.607, 1.592, 1.620, 1.599, and those cells' mean density is 3.305 g/cm³."]}, "run_times": ["melt and quench on the learned potential PET-MAD-S 1.6 (with VASP's single points, to correct its pressure), 6 runs (100 atoms): 5,838 to 7,046 s each on 4 vCPUs (AMD EPYC).", "r²SCAN+rVV10 relaxation in VASP, 6 runs (100 atoms): 543 to 1,785 s each on 16 vCPUs (AMD EPYC, Intel Xeon).", "r²SCAN response to a field in VASP, 4 runs (100 atoms): 1,488 to 2,584 s each on 16 vCPUs (AMD EPYC).", "r²SCAN+rVV10 force constants in VASP, 4 runs (100 atoms): 424 to 772 s each on 16 vCPUs (AMD EPYC, Intel Xeon).", "r²SCAN+rVV10 elastic constants in VASP, 6 runs (100 atoms): 705 to 1,456 s each on 16 vCPUs (AMD EPYC, Intel Xeon).", "HSE06 levels in VASP, 4 runs (100 atoms): 185 to 322 s each on 16 vCPUs (AMD EPYC, Intel Xeon).", "r²SCAN optical spectrum in VASP, 4 runs (100 atoms): 550 to 1,134 s each on 16 vCPUs (AMD EPYC).", "r²SCAN response to a field in VASP (again, by damped steps, as the Born charges had missed their sum rule) (100 atoms): 1,092 s on 16 vCPUs (Intel Xeon)."]}